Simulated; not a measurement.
{"formula": "LaAc2ThP4", "space_group": "P2/m", "property": "optical response and colour of a metal", "method": {"name": "r²SCAN+rVV10", "program": "dft", "known_error": "In our tests on 21 metals, its reflectance near 633 nm missed the measured one by 4 percentage points in the median, but by 19 to 28 in copper, TiN and AuAl₂, and in an earlier test by 38 in VN."}, "notes": ["The spectrum is that of independent particles, without local fields or spin–orbit coupling. The free electrons' damping isn't calculated, but taken as 0.1 eV. The transitions between bands are smeared by 0.1 eV, and their lifetimes, which would smooth peaks and dips, are left out.", "A reflectance is a flat surface's at normal incidence, and the colour is that of its mirror reflection in daylight. They and ε are means over polarisations. The film is free-standing and has that mean ε, and the sunlight is AM1.5G. The sphere is far smaller than the wavelength, and a value for a range is a mean over photon energy.", "r²SCAN+rVV10 misplaces the f levels of La, so the transitions from or to them are unreliable.", "The lowest plasmon is taken as the first energy at which ε₁ rises through zero with an ε₂ under 2, or under 5 if that zero is sharp. The strongest peak of energy loss can lie far higher."], "values": {"unscreened_plasma_energy_of_free_electrons_eV": 3.4, "least_unscreened_plasma_energy_over_polarisations_eV": 3.33, "polarisation_of_plasmon_and_onset": "none, as they are those of the mean ε", "lowest_plasmon_eV": 1.04, "interband_onset_eV": null, "width_of_clear_window_above_plasmon_eV": 0.38, "reflectance_percent": {"450 nm": 29, "550 nm": 31, "633 nm": 32, "650 nm": 31}, "permittivity_at_633_nm": {"ε1": 9.5, "ε2": 6.3}, "interband_ε2": {"0.5 eV": 2.0, "0.75 eV": 0.35, "1 eV": 0.17, "1.25 eV": 0.28, "1.5 eV": 1.6, "2 eV": 6.4, "3 eV": 6.2, "5 eV": 8.5}, "colour_CIELAB": {"L*": 63, "a*": 0, "b*": 3, "C*": 3}, "sunlight_absorbed_by_an_opaque_piece_percent": 66, "daylight_through_a_10_nm_film_percent": 48, "width_of_hyperbolic_range_eV": 0.0, "absorption_of_a_small_sphere_in_water_um2_per_um3": {"400 to 700 nm": 9.8, "700 to 1350 nm": 7.1}, "mean_interband_ε2_from_800_to_2500_nm": 0.59}, "structure": {"cell": {"a": 7.467, "b": 4.309, "c": 7.495, "beta": 109.36}, "sites": [["La", "1a", 0, 0, 0], ["Ac", "1f", 0, 0.5, 0.5], ["Ac", "1g", 0.5, 0, 0.5], ["Th", "1e", 0.5, 0.5, 0], ["P", "2m", 0.2614, 0, 0.7677], ["P", "2n", 0.2517, 0.5, 0.2355]], "relaxed_in": "r²SCAN+rVV10", "starting_structure": "a calculated one from the Alexandria database"}, "ground_state": {"method": "r²SCAN+rVV10", "program": "dft", "energy_above_hull_meV_per_atom": 6, "magnetic_order": "none"}, "notes_on_the_results": {"notes": ["The free electrons' plasma energy is 3.40 eV (3.5 at 49° from c, 3.4 along b and 3.3 at 30° from a). With the transitions between bands, the lowest plasmon lies at 1.04 eV, where the mean ε₁ rises through zero and ε₂, with the free electrons' part, is 1.2.", "Up to 8 eV, the mean ε₂ of the transitions between bands has local peaks of 7.1 at 2.2 eV and 10 at 4.2 eV. It is already over 1 at 0.3 eV, the lowest energy that is looked at, so no onset is given. But it falls under 1 higher up. Counting only energies below 5 eV, it stays there longest from 0.58 eV, and that stretch ends at 1.42 eV. It stays under 1 from the plasmon up to 1.42 eV, which is a clear window of 0.38 eV.", "Between 0.5 and 5 eV, a small sphere of it in water absorbs with its most prominent peak at 0.92 eV, where its cross-section for each volume is 58 μm² per μm³ and ε is −3.2 + 1.6i for the polarisation that absorbs most. The sphere's plasmon needs ε₁ near −3.5 and a small ε₂.", "From 6.24 eV to 6.63 eV, ε₁ is negative for one polarisation and positive for another. But to count as hyperbolic it has to be larger in size than ε₂ in both, and no such range is 0.05 eV wide. Within that stretch it comes nearest at 6.45 eV, where ε is −0.74 + 8.1i at 5° from a and 0.83 + 8.9i nearly perpendicular to the ab plane."]}, "run_times": {"this_property": ["r²SCAN+rVV10 single point with independent-particle optics (8 atoms, 250 k-points, 111 empty bands, k·p interpolation between the k-points): 14 min on 16 vCPUs (AMD EPYC)."]}}